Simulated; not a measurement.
{"formula": "Ce4N2Se3", "space_group": "Pnma", "property": "a calculation that gave no result", "of": {"calculation": "relaxation and ground state"}, "method": {"name": "r²SCAN", "program": "dft"}, "structure": {"cell": {"a": 7.022, "b": 11.385, "c": 10.927}, "sites": [["Ce", "4c", 0.0978, 0.25, 0.1652], ["Ce", "4c", 0.2107, 0.25, 0.5322], ["Ce", "8d", 0.1611, 0.0524, 0.8862], ["N", "8d", 0.0566, 0.6215, 0.9653], ["Se", "4c", 0.4229, 0.25, 0.7651], ["Se", "8d", 0.0641, 0.5813, 0.6373]], "relaxed_in": null, "starting_structure": "a calculated one from the Materials Project"}, "notes_on_the_results": {"notes": ["It was stopped before it finished."]}, "run_times": {"relaxation_and_ground_state": ["The learned potential PET-MAD, first guess at the structure, which DFT may not use (36 atoms): 19 s on 4 vCPUs (AMD EPYC).", "r²SCAN single point, 66 runs (spin-polarised): from 4.1 min to 87 min (both of those: 36 atoms, 16 k-points, light settings) on 16 vCPUs, summing to 33 h.", "r²SCAN single point, 7 runs (spin-polarised): from 17 min (36 atoms, 48 k-points) to 3.2 h (72 atoms, 24 k-points) on 32 vCPUs (Intel Xeon), summing to 8.3 h.", "r²SCAN relaxation, with its SCF unconverged (36 atoms, 54 k-points, spin-polarised): 15 min on 16 vCPUs (Intel Xeon).", "r²SCAN relaxation (36 atoms, 54 k-points, spin-polarised, 8 steps): 84 min on 32 vCPUs (Intel Xeon).", "r²SCAN single point (36 atoms, 16 k-points, light settings): 41 s on 4 vCPUs (Intel Xeon).", "r²SCAN single point, 22 runs (36 atoms, 16 k-points, spin-polarised, light settings): 27 s to 2.5 min each on 16 vCPUs, summing to 37 min.", "r²SCAN single point, with its SCF unconverged, 17 runs (spin-polarised): from 4.6 min (36 atoms, 16 k-points, light settings) to 64 min (72 atoms, 24 k-points) on 16 vCPUs, summing to 4.3 h.", "r²SCAN single point, stopped by an error, 2 runs (36 atoms, spin-polarised): 14 min (16 k-points, light settings) and 20 min (48 k-points) on 16 vCPUs (Intel Xeon).", "Together these used 931 vCPU-hours."]}}